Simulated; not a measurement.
{"formula": "Ca5Ag2Ga", "space_group": "I4/mcm", "property": "electric field gradients and quadrupole couplings", "method": {"name": "r²SCAN", "program": "dft", "known_error": "In our tests on 74 crystals, 83 quadrupole couplings of various elements lay typically 10% from the measured ones, and within 25% four times in five, though small ones can be far off."}, "notes": ["The gradients are for atoms at rest. Vzz is the tensor's principal value of largest size. A coupling is the size of eQVzz/h, for the isotope's tabulated quadrupole moment Q (Stone, IAEA, INDC(NDS)-0833, 2021). A site's number counts its element's sites in the structure's order."], "caution": "Some of these results are doubtful; see the notes after them.", "structure": {"cell": {"a": 7.949, "c": 14.802}, "sites": [["Ca", "4c", 0, 0, 0], ["Ca", "16l", 0.1723, 0.6723, 0.1466], ["Ag", "8h", 0.377, 0.877, 0], ["Ga", "4a", 0, 0, 0.25]], "relaxed_in": "r²SCAN", "starting_structure": "a calculated one from the Alexandria database"}, "values": {"sites": {"Ca1": {"Vzz_1e21_V_per_m2": 1.13, "asymmetry": 0.0, "isotope": "43Ca", "quadrupole_coupling_size_MHz": 1.11, "highest_NQR_line_MHz": 0.239}, "Ca2": {"Vzz_1e21_V_per_m2": -0.68, "asymmetry": 0.54, "isotope": "43Ca", "quadrupole_coupling_size_MHz": 0.667, "highest_NQR_line_MHz": 0.138}, "Ag": {"Vzz_1e21_V_per_m2": -5.84, "asymmetry": 0.13}, "Ga": {"Vzz_1e21_V_per_m2": 1.58, "asymmetry": 0.0, "Vzz_axis": "along c (towards a neighbouring Ca)", "isotope": "69Ga", "quadrupole_coupling_size_MHz": 6.53, "highest_NQR_line_MHz": 3.26}}}, "ground_state": {"method": "r²SCAN", "program": "dft", "energy_above_hull_meV_per_atom": 0, "magnetic_order": "none"}, "notes_on_the_results": {"notes": ["By Löwdin's projections, Ga's p orbital along the axis of Vzz holds 0.99 electrons, and the two across it 1.02 each on average. These counts move charge from anions to cations, so they compare only between sites with like neighbours, and to about 0.03 electron. In our tests an imbalance of under 0.2 electron followed the gradient poorly.", "At Ca1, Ca2 and Ag, a coarser mesh of k-points may change the gradient by up to a quarter, or by 0.04 × 10²¹ V/m² where it is small."]}, "run_times": {"this_property": ["r²SCAN single point with electric field gradients (16 atoms, 432 k-points): 21 s on 16 vCPUs (AMD EPYC).", "r²SCAN single point with electric field gradients (16 atoms, 200 k-points): 37 s on 4 vCPUs (AMD EPYC).", "r²SCAN single point (16 atoms, 200 k-points): 37 s on 4 vCPUs (AMD EPYC).", "Together these used 11 vCPU-minutes."]}}